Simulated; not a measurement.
{"material": "amorphous Fe₈₃P₁₀C₇", "nominal_atomic_percent": {"C": 7.0, "Fe": 83.0, "P": 10.0}, "how_its_cells_were_made": "The learned potential PET-OMat-S 1.0 cooled 4 melts of about 100 atoms (starting temperature 2400 to 2700 K) at 66 to 73 K/ps, with its pressure corrected to DFT's, to 45% of their starting temperature, and then to 300 K in a few ps. VASP, in r²SCAN at one k-point, with collinear spin from a ferromagnetic start, then relaxed each glass's atoms and volume at 0 K. So fast a quench leaves more disorder than a real glass has, and the composition may really crystallise or unmix.", "cell": "Number 4 of 4. One cell's values scatter about the glass's.", "atoms_in_the_cell": {"C": 7, "Fe": 83, "P": 10}, "structure": {"method": "A learned potential's quench, relaxed in r²SCAN by VASP.", "cubic_cell_side_angstrom": 10.448, "positions_angstrom": {"C": [[0.64, 6.59, 9.89], [9.0, 8.75, 9.77], [0.63, 5.21, 3.64], [9.9, 0.52, 7.93], [9.51, 7.74, 7.28], [3.14, 0.64, 7.6], [8.17, 4.91, 3.45]], "Fe": [[5.95, 2.57, 0.71], [2.71, 2.75, 4.3], [3.34, 7.76, 3.07], [2.2, 5.48, 9.76], [3.75, 9.91, 9.18], [0.99, 7.12, 3.58], [9.25, 6.42, 4.25], [9.81, 5.21, 2.12], [3.77, 3.88, 0.12], [0.42, 7.79, 6.01], [7.96, 2.74, 9.04], [2.67, 0.65, 5.64], [4.24, 9.08, 5.1], [1.92, 1.96, 1.95], [3.56, 8.85, 0.89], [1.84, 4.51, 1.79], [5.61, 9.54, 3.1], [2.57, 5.2, 3.99], [8.58, 6.18, 6.54], [4.72, 5.52, 3.07], [3.86, 2.0, 8.98], [5.64, 5.01, 0.95], [6.38, 8.11, 6.08], [1.81, 9.27, 4.51], [4.81, 10.43, 6.98], [7.59, 8.57, 0.66], [4.23, 2.98, 2.51], [9.9, 9.37, 4.04], [4.87, 1.42, 4.69], [3.84, 1.12, 0.75], [8.08, 1.37, 0.81], [10.37, 9.14, 8.41], [1.46, 9.53, 2.13], [5.92, 3.98, 9.09], [4.21, 7.85, 7.49], [8.31, 10.44, 9.1], [3.43, 0.25, 3.07], [8.89, 3.91, 5.04], [4.47, 6.27, 5.55], [7.98, 4.23, 0.56], [0.74, 2.55, 5.93], [2.31, 6.41, 7.39], [10.07, 0.98, 2.2], [7.51, 6.25, 2.13], [1.64, 3.91, 8.0], [4.44, 6.51, 9.56], [4.13, 4.75, 7.85], [9.18, 1.35, 4.52], [1.91, 8.09, 9.31], [6.89, 0.1, 5.16], [0.05, 6.27, 8.12], [0.23, 0.08, 6.16], [8.2, 5.27, 8.81], [3.51, 2.48, 6.75], [1.37, 1.22, 8.05], [5.82, 8.71, 9.16], [6.15, 6.23, 7.63], [0.44, 3.27, 3.55], [10.04, 1.58, 9.67], [9.25, 6.8, 0.08], [7.68, 8.24, 3.78], [6.5, 1.36, 2.81], [7.23, 4.09, 6.8], [5.83, 10.22, 0.81], [9.6, 7.9, 2.18], [6.89, 5.8, 4.83], [5.51, 7.55, 1.43], [8.01, 7.89, 8.41], [8.68, 9.12, 6.16], [5.01, 3.92, 5.23], [6.07, 0.97, 9.2], [1.29, 7.1, 1.16], [10.39, 4.64, 10.06], [6.44, 3.92, 3.14], [9.69, 3.84, 7.52], [5.91, 2.14, 7.07], [1.64, 0.05, 10.29], [2.25, 9.24, 7.18], [9.92, 9.72, 0.6], [8.51, 2.99, 2.67], [1.7, 2.75, 10.11], [0.53, 5.07, 5.66], [8.61, 1.63, 6.9]], "P": [[8.15, 10.06, 2.42], [2.56, 7.39, 5.36], [2.76, 4.46, 6.04], [10.29, 3.03, 1.18], [3.47, 6.25, 1.19], [5.58, 7.43, 3.89], [6.79, 6.6, 10.09], [7.08, 2.41, 5.0], [1.07, 0.94, 3.98], [6.93, 9.99, 7.44]]}}, "density": {"method": "The volume that VASP's r²SCAN gave after the learned potential's quench.", "known_error": "Against 31 measured amorphous metals it was 3% high on average, and its root-mean-square error in a change was 9%.", "g_per_cm3": 7.32}}